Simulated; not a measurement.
{"material": "amorphous SiO₂/largely crystalline HfO₂ with an oxide layer of 50% Ce and 50% Ti", "family": "dipole layers between amorphous silica and largely crystalline hafnia", "design": {"dopant": "Ti", "codopant": "Ce", "share": 50}, "added_cations_1e14_per_cm2": {"Ce": 3.63, "Ti": 3.63}, "method": "Learned potentials made this structure. NEP89 quenched the two films, and PET-MAD relaxed them, and then, with every mass set to 25 u, melted the middle of the stack at 5000 K, held it at 3200 K for 4.5 ps, cooled it to 1400 K in 9 ps and then to 100 K, and relaxed it. r²SCAN at 500 eV (PAW, Γ point, dipole correction) then relaxed it for up to 12 steps, towards 0.12 eV/Å. Atoms tagged 0 stayed where the potentials put them, and those tagged 2 moved as one body. The undoped stacks' and crystalline oxides' values were calculated beforehand in the DFT code, with the same PAW files. A threshold shift is the vacuum step of a blank, which is the same stack with a layer of HfO₂, less this stack's.", "check_against_measurements": "This method missed its check: for six elements, differences between mean shifts were 0.32 V off, where 0.25 was allowed and predicting no change gives 0.44. That supports a large change's direction, and not its size. The other quantities are unchecked. No measured shift was compared for Ce. Measured with Ti alone, in other stacks: about +0.25 V for 1 nm of its oxide (Maeng et al., Applied Physics Letters 96, 082905, 2010).", "limits": "There is no silicon channel, gate metal or fixed charge, and the layer was put at the interface by hand. The potentials have no explicit long-range electrostatics. PET-MAD's energies favour large dipoles more than r²SCAN's do, so it probably exaggerates differences between layers. The slab's free faces can set its gap. The melt's height is fixed by an assumed volume for each oxide, which the added thickness mostly repeats.", "note": "This is one small glass. Its step scatters from glass to glass by 0.6 to 1.2 V, depending on the layer, so only the mean of many is a prediction. A state's shares are as the DFT code divides it among the atoms, and another division would give other shares.", "zero_of_the_shifts": "The blank only adds HfO₂ to HfO₂, which should shift nothing, yet its vacuum step lies 0.26 ± 0.05 V from that of the stack with no layer, for an unknown cause. So the zero of these shifts is unsure by about that much, and those from the blank were mostly more negative than the measured ones.", "threshold_shift_of_all_cells_V": {"mean": -0.348, "standard_error": 0.055, "cells": 124, "mean_from_the_stack_with_no_layer": -0.085}, "r2SCAN": {"vacuum_step_hafnia_less_silica_eV": -1.279, "slab_gap_eV": 1.37, "highest_filled_state_shares": {"O": 0.94, "Si": 0.01, "Hf": 0.03, "Ce": 0.01, "Ti": 0.0}, "lowest_empty_state_shares": {"O": 0.04, "Si": 0.0, "Hf": 0.0, "Ce": 0.95, "Ti": 0.0}, "threshold_shift_V": -0.138, "largest_force_left_eV_per_angstrom": 0.093, "dopants": {"Ce": {"effective_coordination_number": 5.63, "oxygen_bond_angstrom": 2.248, "share_of_its_oxygens_on_Si": 0.43, "share_of_its_oxygens_on_Hf": 0.78}, "Ti": {"effective_coordination_number": 4.98, "oxygen_bond_angstrom": 1.945, "share_of_its_oxygens_on_Si": 0.15, "share_of_its_oxygens_on_Hf": 0.9}}, "Si_O_Si_bridges": 38, "oxygens_on_one_Si": 21, "O_O_bonds": 0}, "structure_from_the_learned_potentials": {"cell_angstrom": [10.5, 10.5, 29.0], "elements": "O O O O O O Si O O O O O Si Si O O Si O O Si O O Si Si O O O Si O Si Si O O O O O Si O O O Si O O Si Si Si O Si Si Si Si Si O O Si Si O O O O O Si O O Si O O O O O O O Hf O Hf Hf O Hf Hf Hf O Hf O O O O O O O Hf Hf O Hf Hf O O O O Hf O O O Hf O O O O Hf O O O O O Hf O O O Hf Hf Hf O Hf O O O Hf Hf O O O O O O O O O O Hf Hf O O O Hf O O O Ce O O O O O Ce O Ce Ce Ti O O O O O O Ti Ti O O Ti", "tags": "110111010000111101000011111101010110011010100010111110011111100110000001211121212222122121212111212211212112111221112111122221221122122221211122111111111111111111111111", "positions_angstrom": [[6.683, 3.874, 11.25], [9.835, 7.184, 12.122], [5.738, 10.232, 6.234], [7.284, 1.286, 11.215], [4.194, 8.046, 15.856], [3.679, 0.518, 11.028], [6.43, 6.566, 7.462], [2.81, 7.697, 11.314], [1.25, 0.537, 7.347], [0.655, 1.933, 5.227], [3.642, 8.702, 6.672], [6.142, 5.999, 8.984], [10.234, 3.1, 16.852], [4.768, 6.23, 9.837], [10.051, 1.336, 9.022], [4.826, 9.11, 12.394], [0.728, 7.141, 7.863], [2.242, 1.768, 9.416], [9.621, 7.134, 5.316], [8.644, 1.46, 8.201], [10.139, 5.967, 7.62], [3.02, 0.403, 5.554], [4.457, 6.591, 15.175], [4.286, 1.604, 14.966], [5.209, 2.313, 9.899], [1.245, 7.786, 16.111], [8.793, 9.713, 11.761], [9.765, 5.803, 12.993], [0.461, 9.756, 5.121], [4.109, 7.642, 12.274], [0.999, 1.764, 8.384], [3.854, 4.923, 9.954], [2.16, 6.698, 7.211], [0.952, 7.338, 9.447], [1.666, 3.449, 12.012], [4.944, 6.432, 6.748], [1.363, 0.512, 5.73], [7.728, 2.541, 9.014], [6.667, 9.741, 18.226], [7.773, 0.113, 7.975], [3.178, 0.381, 9.47], [8.379, 9.39, 5.805], [3.155, 5.516, 15.538], [7.14, 9.61, 6.862], [4.124, 10.233, 6.611], [3.674, 7.267, 7.383], [4.365, 4.332, 12.923], [10.28, 2.947, 6.211], [1.711, 8.405, 10.387], [8.534, 0.79, 12.076], [10.018, 8.783, 12.325], [6.751, 2.539, 10.313], [8.268, 5.976, 13.683], [0.056, 8.493, 7.268], [9.87, 8.713, 5.815], [3.934, 10.46, 12.57], [9.898, 1.73, 11.808], [0.724, 9.214, 11.344], [8.221, 5.07, 16.286], [10.333, 9.216, 13.867], [2.614, 10.005, 13.385], [9.252, 5.818, 6.264], [8.962, 2.128, 6.749], [5.169, 6.702, 11.385], [0.111, 3.087, 12.391], [9.746, 4.379, 5.62], [3.961, 7.389, 8.978], [6.796, 8.162, 7.525], [7.65, 5.815, 6.67], [4.055, 0.388, 8.105], [0.745, 3.134, 7.527], [2.334, 9.528, 9.4], [5.152, 6.729, 22.349], [8.644, 6.997, 20.283], [8.45, 0.246, 18.359], [1.986, 4.229, 14.446], [5.151, 2.845, 23.822], [6.882, 8.324, 19.792], [3.402, 4.141, 23.452], [1.826, 0.423, 18.295], [1.652, 2.845, 23.824], [6.903, 9.392, 23.449], [10.402, 0.362, 22.063], [6.902, 2.891, 21.868], [9.075, 10.217, 16.444], [5.154, 8.097, 23.82], [5.152, 0.037, 23.874], [5.522, 2.194, 15.802], [3.4, 2.89, 21.867], [6.324, 4.89, 12.954], [3.402, 9.391, 23.449], [8.74, 1.631, 20.044], [6.9, 4.141, 23.452], [10.315, 3.076, 19.761], [3.023, 2.609, 14.909], [6.998, 1.719, 18.057], [3.402, 0.363, 22.06], [3.587, 1.599, 18.288], [8.65, 6.727, 22.35], [10.405, 8.141, 21.863], [1.593, 7.175, 20.187], [3.337, 4.465, 18.381], [10.402, 9.389, 23.451], [5.25, 1.642, 20.144], [3.403, 5.614, 22.063], [8.631, 9.399, 19.871], [5.24, 4.201, 20.031], [1.651, 6.727, 22.347], [8.536, 4.243, 20.203], [6.879, 3.834, 14.41], [8.688, 7.613, 16.126], [8.652, 8.096, 23.821], [8.651, 0.038, 23.879], [6.948, 3.035, 19.7], [1.655, 1.995, 20.12], [5.862, 6.542, 14.162], [10.403, 2.889, 21.87], [7.153, 3.184, 16.294], [2.723, 9.17, 15.232], [3.591, 2.992, 19.721], [3.528, 9.691, 18.22], [5.153, 1.478, 22.349], [3.403, 8.14, 21.865], [1.652, 5.287, 23.875], [5.151, 5.287, 23.876], [5.14, 5.674, 18.476], [1.652, 1.477, 22.351], [8.653, 2.846, 23.824], [3.938, 0.19, 15.65], [3.528, 7.015, 18.222], [8.648, 5.287, 23.878], [6.9, 5.613, 22.062], [5.551, 5.952, 16.381], [6.905, 8.142, 21.864], [1.651, 8.095, 23.819], [6.904, 0.365, 22.062], [1.653, 0.036, 23.877], [3.372, 8.308, 19.776], [10.401, 4.141, 23.454], [8.336, 0.912, 13.675], [6.87, 6.9, 18.393], [5.102, 6.98, 20.211], [8.654, 1.478, 22.353], [10.4, 5.613, 22.064], [4.6, 1.256, 13.316], [9.665, 4.398, 12.109], [10.134, 0.706, 14.74], [5.1, 9.554, 20.108], [9.169, 3.533, 17.996], [0.488, 2.007, 17.829], [0.594, 5.605, 13.87], [10.367, 7.409, 18.25], [3.776, 3.223, 11.231], [10.458, 9.822, 18.388], [1.804, 5.916, 17.622], [8.72, 5.727, 18.542], [7.477, 6.411, 15.419], [1.324, 10.324, 16.305], [0.384, 2.768, 13.978], [9.104, 2.421, 15.888], [0.572, 4.788, 19.082], [1.694, 9.636, 19.972], [3.553, 7.116, 13.689], [10.214, 8.587, 16.709], [0.098, 8.505, 19.863], [6.644, 4.238, 18.044], [0.818, 4.141, 16.255], [5.069, 0.244, 18.693]]}, "structure_after_r2SCAN": {"cell_angstrom": [10.5, 10.5, 29.0], "elements": "O O O O O O Si O O O O O Si Si O O Si O O Si O O Si Si O O O Si O Si Si O O O O O Si O O O Si O O Si Si Si O Si Si Si Si Si O O Si Si O O O O O Si O O Si O O O O O O O Hf O Hf Hf O Hf Hf Hf O Hf O O O O O O O Hf Hf O Hf Hf O O O O Hf O O O Hf O O O O Hf O O O O O Hf O O O Hf Hf Hf O Hf O O O Hf Hf O O O O O O O O O O Hf Hf O O O Hf O O O Ce O O O O O Ce O Ce Ce Ti O O O O O O Ti Ti O O Ti", "tags": "110111010000111101000011111101010110011010100010111110011111100110000001211121212222122121212111212211212112111221112111122221221122122221211122111111111111111111111111", "positions_angstrom": [[6.583, 3.844, 11.228], [9.74, 7.128, 12.105], [5.738, 10.232, 6.234], [7.248, 1.27, 11.203], [4.146, 7.966, 15.891], [3.678, 0.529, 11.024], [6.43, 6.566, 7.462], [2.786, 7.689, 11.304], [1.25, 0.537, 7.347], [0.655, 1.933, 5.227], [3.642, 8.702, 6.672], [6.142, 5.999, 8.984], [10.196, 3.034, 16.792], [4.763, 6.222, 9.827], [10.052, 1.333, 9.02], [4.831, 9.101, 12.357], [0.728, 7.141, 7.863], [2.238, 1.766, 9.419], [9.621, 7.134, 5.316], [8.644, 1.46, 8.201], [10.139, 5.967, 7.62], [3.02, 0.403, 5.554], [4.414, 6.533, 15.171], [4.209, 1.531, 14.968], [5.18, 2.273, 9.857], [1.214, 7.668, 16.051], [8.74, 9.672, 11.722], [9.682, 5.752, 12.987], [0.461, 9.756, 5.121], [4.084, 7.646, 12.26], [0.999, 1.764, 8.384], [3.857, 4.906, 9.926], [2.16, 6.698, 7.211], [0.95, 7.319, 9.446], [1.614, 3.451, 12.088], [4.944, 6.432, 6.748], [1.363, 0.512, 5.73], [7.726, 2.541, 9.017], [6.611, 9.731, 18.215], [7.773, 0.113, 7.975], [3.182, 0.379, 9.469], [8.379, 9.39, 5.805], [3.126, 5.442, 15.445], [7.14, 9.61, 6.862], [4.124, 10.233, 6.611], [3.674, 7.267, 7.383], [4.262, 4.304, 12.914], [10.28, 2.947, 6.211], [1.689, 8.4, 10.381], [8.497, 0.748, 12.052], [9.949, 8.726, 12.292], [6.716, 2.512, 10.287], [8.177, 5.907, 13.671], [0.056, 8.493, 7.268], [9.87, 8.713, 5.815], [3.921, 10.44, 12.552], [9.856, 1.694, 11.784], [0.661, 9.165, 11.326], [8.133, 5.001, 16.223], [10.284, 9.139, 13.834], [2.592, 9.955, 13.323], [9.252, 5.818, 6.264], [8.962, 2.128, 6.749], [5.128, 6.678, 11.387], [0.039, 3.047, 12.4], [9.746, 4.379, 5.62], [3.961, 7.389, 8.978], [6.796, 8.162, 7.525], [7.65, 5.815, 6.67], [4.055, 0.388, 8.105], [0.745, 3.134, 7.527], [2.319, 9.538, 9.415], [5.117, 6.689, 22.309], [8.653, 6.983, 20.23], [8.427, 0.202, 18.316], [1.971, 4.152, 14.301], [5.116, 2.805, 23.782], [6.838, 8.29, 19.753], [3.367, 4.101, 23.412], [1.768, 0.323, 18.239], [1.617, 2.805, 23.784], [6.868, 9.352, 23.41], [10.367, 0.322, 22.024], [6.867, 2.851, 21.828], [9.021, 10.141, 16.416], [5.119, 8.057, 23.78], [5.117, -0.003, 23.834], [5.415, 2.134, 15.841], [3.365, 2.85, 21.827], [6.268, 4.823, 12.961], [3.367, 9.351, 23.41], [8.715, 1.596, 20.005], [6.865, 4.101, 23.412], [10.29, 3.026, 19.726], [2.933, 2.52, 14.873], [7.067, 1.722, 17.984], [3.367, 0.323, 22.02], [3.521, 1.496, 18.262], [8.615, 6.687, 22.31], [10.37, 8.102, 21.823], [1.542, 7.115, 20.174], [3.346, 4.356, 18.284], [10.367, 9.349, 23.411], [5.217, 1.591, 20.084], [3.368, 5.574, 22.023], [8.58, 9.373, 19.837], [5.193, 4.146, 20.011], [1.616, 6.687, 22.308], [8.511, 4.214, 20.151], [6.802, 3.685, 14.342], [8.658, 7.533, 16.123], [8.617, 8.056, 23.781], [8.616, -0.002, 23.839], [6.925, 2.99, 19.663], [1.616, 1.943, 20.075], [5.788, 6.476, 14.144], [10.368, 2.849, 21.83], [7.083, 3.116, 16.273], [2.691, 9.042, 15.148], [3.55, 2.918, 19.666], [3.469, 9.586, 18.172], [5.118, 1.438, 22.309], [3.368, 8.1, 21.825], [1.617, 5.247, 23.835], [5.116, 5.247, 23.836], [5.111, 5.608, 18.475], [1.617, 1.437, 22.312], [8.618, 2.806, 23.785], [3.843, 0.101, 15.61], [3.465, 6.904, 18.217], [8.613, 5.247, 23.838], [6.866, 5.573, 22.022], [5.509, 5.875, 16.363], [6.87, 8.102, 21.824], [1.616, 8.056, 23.779], [6.869, 0.325, 22.022], [1.618, -0.004, 23.837], [3.301, 8.227, 19.743], [10.366, 4.101, 23.414], [8.298, 0.84, 13.651], [6.839, 6.859, 18.362], [5.071, 6.93, 20.177], [8.619, 1.438, 22.313], [10.365, 5.573, 22.024], [4.581, 1.215, 13.33], [9.584, 4.347, 12.102], [10.077, 0.625, 14.736], [5.029, 9.489, 20.089], [9.186, 3.529, 17.95], [0.421, 1.895, 17.744], [0.512, 5.551, 13.861], [10.371, 7.319, 18.201], [3.752, 3.21, 11.184], [10.408, 9.729, 18.347], [1.793, 5.784, 17.521], [8.706, 5.692, 18.49], [7.4, 6.374, 15.427], [1.251, 10.165, 16.263], [0.304, 2.716, 13.977], [9.04, 2.361, 15.858], [0.602, 4.706, 19.042], [1.64, 9.569, 19.923], [3.502, 7.188, 13.696], [10.209, 8.51, 16.668], [0.035, 8.411, 19.821], [6.619, 4.197, 18.027], [0.793, 4.064, 16.199], [4.978, 0.146, 18.67]]}, "run_times": ["melt and quench of 2 cells with the learned potential PET-MAD, 64 runs (168 atoms): 2,435 to 5,540 s each on 4 vCPUs (AMD EPYC, Intel Xeon).", "r²SCAN relaxation, 128 runs (168 atoms): 388 to 6,854 s each on 16 vCPUs (AMD EPYC, Intel Xeon).", "HSE06 single point, 3 runs (168 atoms): 588 to 840 s each on 16 vCPUs (AMD EPYC)."]}